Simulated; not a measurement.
{"formula": "CuNi2F6", "space_group": "P4_2/mnm", "property": "magnetic ground state among collinear orders", "method": {"name": "r²SCAN+U (U = 2.4 eV on Ni)", "program": "dft", "known_error": "On oxides and halides with a U in our tests, it told rightly whether a magnet has a net moment or is an antiferromagnet in 158 of 184, missed measured ordered moments by 0.3 μB on average, and gave an order to 10 of 11 that really have none. Its competing phases and elements may have used any of our builds. Put on one zero, their energies agreed within 0.13 meV per atom in nine of ten, but about one magnetic run in fifty ended in another state."}, "notes": ["The moments are spins alone, and a site's is that within a sphere whose radius is about 0.4 of its atom's shortest bond."], "caution": "Some of these results are doubtful; see the notes after them.", "structure": {"cell": {"a": 4.604, "c": 9.433}, "sites": [["Cu", "2a", 0, 0, 0], ["Ni", "4e", 0, 0, 0.3328], ["F", "4f", 0.2962, 0.2962, 0], ["F", "8j", 0.3015, 0.3015, 0.3292]], "relaxed_in": "r²SCAN+U (U = 2.4 eV on Ni)", "starting_structure": "a calculated one from the Alexandria database"}, "values": {"magnetic_order": "antiferromagnetic", "kind_of_order_is_decided_in_this_method": true, "net_moment_μB_per_formula_unit": 0.0, "site_moments_μB": {"Cu": [0.78, -0.78], "Ni": [1.73, -1.73]}, "list_of_orders": [{"order": "the ground state's order (spins opposed in none of the Cu–Ni pairs at 3.15 Å, all of the Ni–Ni pairs at 3.61 Å and all of the Cu–Cu pairs at 5.75 Å)", "energy_meV_per_magnetic_atom": -23}, {"order": "spins opposed in half of the Cu–Ni pairs at 3.15 Å, all of the Ni–Ni pairs at 3.61 Å and none of the Cu–Cu pairs at 5.75 Å", "energy_meV_per_magnetic_atom": -15.8}, {"order": "spins opposed in 1/4 of the Cu–Ni pairs at 3.15 Å, half of the Ni–Ni pairs at 3.61 Å and all of the Cu–Cu pairs at 5.75 Å", "energy_meV_per_magnetic_atom": -15.8}, {"order": "Cu opposed to Ni (spins opposed in all of the Cu–Ni pairs at 3.15 Å, none of the Ni–Ni pairs at 3.61 Å and none of the Cu–Cu pairs at 5.75 Å)", "energy_meV_per_magnetic_atom": -15.0}, {"order": "parallel spins", "energy_meV_per_magnetic_atom": 0}]}, "ground_state": {"method": "r²SCAN+U", "program": "dft", "energy_above_hull_meV_per_atom": 20}, "notes_on_the_results": {"notes": ["By their coarse meshes of k-points, the list's energies can be several meV off.", "In a separate calculation of its elastic constants at 0 K, a strain lowered the structure's energy, so it came out mechanically unstable. These values are for it undistorted.", "Spins are parallel out to 3.15 Å, and opposed in all of the Ni–Ni pairs at 3.61 Å and in all of the Cu–Ni pairs at 3.62 Å. The spins form alternating (100) layers, 2.3 Å apart.", "This is the lowest state found from 22 collinear starts. The list's distances and energies, per Cu or Ni atom, are from rougher runs with fewer k-points, on the structure relaxed from parallel spins. With the two compared states relaxed and with the full k-points, this state lies 23 meV per Cu or Ni atom below parallel spins. The list leaves out further states, from −15.7 up.", "The crystal has moments on Cu, which has no U, and in our tests on such compounds the gap in r²SCAN+U was typically a third of HSE06's."]}}